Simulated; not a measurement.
{"formula": "Na4ZnP2", "space_group": "R-3m", "property": "band gap", "method": {"name": "HSE06, without phonons or spin–orbit coupling, but for the values that name the coupling", "program": "dft", "known_error": "In our tests on 150 semiconductors to which it gave 1 to 4 eV, HSE06 missed the measured gap by 0.3 eV on average, and was up to about 1 eV too narrow in ionic ones."}, "notes": ["Coordinates of k are in the reciprocal axes of the conventional cell."], "structure": {"cell": {"a": 4.943, "c": 24.331}, "sites": [["Na", "6c", 0, 0, 0.208], ["Na", "6c", 0, 0, 0.3963], ["Zn", "3a", 0, 0, 0], ["P", "6c", 0, 0, 0.0899]], "relaxed_in": "r²SCAN+rVV10", "starting_structure": "a calculated one, made by putting other elements into a structure from the Materials Project or the Crystallography Open Database and relaxing it with the learned potential PET-OMat"}, "values": {"band_gap_eV": 1.61, "gap_type": "indirect", "valence_top_at": "zone-boundary point k = (0, 0, 1.5)", "conduction_bottom_at": "Γ", "least_direct_gap_eV": 1.76, "least_direct_gap_at": "Γ", "band_gap_with_spin_orbit_eV": 1.59}, "ground_state": {"method": "r²SCAN+rVV10", "program": "dft", "energy_above_hull_meV_per_atom": 19, "band_gap_eV": 1.34, "magnetic_order": "none"}, "notes_on_the_results": {"notes": ["The gap with spin–orbit coupling is HSE06's, less the 0.02 eV that the coupling takes from the gap in r²SCAN on this structure."]}, "run_times": {"this_property": ["HSE06 single point with band energies (7 atoms, 108 k-points, bands at 2 k-points): 17 s on 16 vCPUs (AMD EPYC).", "r²SCAN single point, 2 runs (7 atoms): 4 s (64 k-points) and 4 s (256 k-points) on 4 vCPUs (Intel Xeon).", "r²SCAN single point with band energies, 2 runs (7 atoms, 64 k-points): 5 s (bands at 13 k-points) and 6 s (bands at 56 k-points) on 4 vCPUs (AMD EPYC).", "r²SCAN+SOC single point with band energies (7 atoms, 64 k-points, with a search for the band edges over many further k-points): 8 s on 16 vCPUs (Intel Xeon).", "Together these used 7.9 vCPU-minutes.", "Of these, the runs added for a study of the band edges with spin–orbit coupling (methods run: r²SCAN, r²SCAN+SOC) used 3.4 vCPU-minutes.", "A calculation may also rest on runs that weren't added for it."]}}